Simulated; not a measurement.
{"formula": "BaIrO3", "space_group": "Pm-3m", "property": "relaxed structure and ground state", "method": {"name": "r²SCAN", "program": "dft", "spin_orbit_shift_from": {"band gap": "r²SCAN+SOC", "formation energy": "r²SCAN+SOC"}, "in_general": "The crystal is relaxed with density functional theory in a plane-wave PAW code, using r²SCAN, a meta-GGA functional, with spin. DFT starts from a learned potential's guess (PET-MAD or PET-OMat) where that lies near the starting structure, and from the starting structure too where the guess goes far. A few collinear magnetic orders are tried wherever a moment survives, and the relaxation keeps the starting symmetry unless such an order lowers it. All this is at 0 K, for perfectly ordered crystals, without zero-point energy, spin–orbit coupling, a Hubbard U or long-range dispersion forces.", "caveats": ["The ground state's runs didn't search the filling of the open d or f shell, so a state of lower energy, perhaps with a gap, may have been missed."]}, "structure": {"cell": {"a": 4.026}, "sites": [["Ba", "1a", 0, 0, 0], ["Ir", "1b", 0.5, 0.5, 0.5], ["O", "3c", 0, 0.5, 0.5]], "relaxed_in": "r²SCAN", "starting_structure": "a calculated one from the Materials Project", "before_relaxation": {"space_group": "Pm-3m", "cell": {"a": 4.077}, "sites": [["Ba", "1a", 0, 0, 0], ["Ir", "1b", 0.5, 0.5, 0.5], ["O", "3c", 0, 0.5, 0.5]]}}, "values": {"volume_Å3_per_atom": 13.05, "density_g_per_cm3": 9.61, "formation_energy_eV_per_atom": -1.709, "cohesive_energy_eV_per_atom": 5.25, "band_gap_eV": 0.0, "formation_energy_with_spin_orbit_eV_per_atom": -1.75, "band_gap_with_spin_orbit_eV": 0.0, "magnetic_order": "antiferromagnetic", "net_spin_moment_μB_per_formula_unit": 0.0, "largest_atomic_spin_moment_μB": 0.27}, "notes_on_the_results": {"notes": ["Relaxed BaIrO₃: space group Pm-3m, 5 atoms in the primitive cell, 13.05 Å³ per atom, 9.61 g/cm³", "Neighbours: Ba has 12 O at 2.85 Å [BaO₁₂ cuboctahedron]. Ir has 6 O at 2.01 Å [IrO₆ octahedron]. O has 2 Ir at 2.01 Å (180° apart) and 4 Ba at 2.85 Å. The shortest Ba–Ir distance is 3.49 Å.", "Formation energy: −1.709 eV per atom, from bcc Ba (space group Im-3m), fcc Ir (space group Fm-3m) and O₂ molecules.", "Magnetism: undecided, since the lowest states are too close to rank with confidence. The results here are for one of them, which is antiferromagnetic, with no net moment. Spins are opposed in 1/3 of the Ir–Ir pairs at 4.03 Å and in 2/3 at 5.69 Å. The spins form alternating (100) layers, 4.0 Å apart. The pairs that O bridges at over 140° are Ir–O–Ir at 4.03 Å (180°), 1/3 opposed. The moments within atomic spheres, whose radii are about 0.4 of each atom's shortest bond and so grow with it, are Ir ±0.27; O ±0.09 and 0.00 μB.", "This is the lowest state found from nine collinear starts. On the structure relaxed from parallel spins, rougher runs with fewer k-points give the states these energies in meV per Ir, by the share of Ir–Ir pairs that are opposed: this order (1/3 at 4.03 Å), −2.0; parallel (0.2 μB on Ir), 0. With each relaxed and with the full k-points, this state lies 3.9 meV per Ir below the state without moments.", "This order strains the crystal by up to 0.3%, which is averaged out in the structure above.", "Band gap (r²SCAN): none, so it is a metal. The density of states at the Fermi level, averaged over about 0.1 eV, is 0.63 per eV per atom.", "In r²SCAN it is a metal with spin–orbit coupling and without it. The coupling lowers the density of states at the Fermi level by 0.04 per eV per atom, to 0.59.", "Spin moments in μB with the coupling (and without it, on the same k-mesh), started from the ground state's own along c: Ir 0.00 (0.38). Orbital moments aren't counted.", "In r²SCAN the coupling lowers the formation energy by 0.041 eV per atom, to −1.750."]}, "run_times": {"this_calculation": ["The learned potential PET-MAD, first guess at the structure, which DFT may not use (5 atoms): 11 s on 4 vCPUs (AMD EPYC).", "r²SCAN single point, 27 runs: from 3 s (5 atoms, 7×7×7 k-mesh, light settings) to 15 s (5 atoms, 12×12×12 k-mesh, spin-polarised) on 4 vCPUs, summing to 3.8 min.", "r²SCAN single point (10 atoms, 864 k-points, spin-polarised): 8 s on 16 vCPUs (AMD EPYC).", "r²SCAN relaxation (5 atoms, 9×9×9 k-mesh, spin-polarised, 4 steps): 12 s on 4 vCPUs (Intel Xeon).", "r²SCAN relaxation, 2 runs (10 atoms, spin-polarised): 7 s (294 k-points, 5 steps) and 12 s (864 k-points, 4 steps) on 16 vCPUs (AMD EPYC).", "r²SCAN single point with band energies (10 atoms, 864 k-points, bands at 160 k-points, spin-polarised): 18 s on 16 vCPUs (AMD EPYC).", "r²SCAN single point with density of states (10 atoms, 144 k-points, 1,152-point k-mesh for the density of states, spin-polarised): 47 s on 16 vCPUs (Intel Xeon).", "r²SCAN+SOC single point with density of states (10 atoms, 144 k-points, 1,152-point k-mesh for the density of states): 2.0 min on 16 vCPUs (Intel Xeon).", "Together these used 73 vCPU-minutes."]}}